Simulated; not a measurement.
{"formula": "K2Cu(CO3)2", "space_group": "Fdd2", "property": "magnetic ground state among collinear orders", "method": {"name": "r²SCAN+U (U = 3 eV on Cu)", "program": "dft", "known_error": "It can choose the wrong order, or give one to a crystal that really has none, and on three antiferromagnets of divalent Cu in our tests, r²SCAN with a U made the strongest coupling 1.3 to 1.9 times the measured one. Its competing phases and elements may have used one too. Put on one zero, their energies agreed within 0.13 meV per atom in nine of ten, but about one magnetic run in fifty ended in another state."}, "notes": ["The moments are spins alone, and a site's is that within a sphere whose radius is about 0.4 of its atom's shortest bond.", "A label such as O2 counts that element's sites, in the structure's order.", "In our tests on ten oxides and oxychlorides of divalent Cu, the gap in r²SCAN with a U missed measured ones by 0.4 eV on average, and was from 1.0 too narrow to 0.4 too wide."], "caution": "Some of these results are doubtful; see the notes after them.", "values": {"magnetic_order": "ferromagnetic", "kind_of_order_is_decided_in_this_method": true, "net_moment_μB_per_formula_unit": 1.0, "magnetisation_T": 0.076, "site_moments_μB": {"Cu": 0.69, "O2": 0.06, "O3": 0.05}, "list_of_orders": [{"order": "parallel spins", "energy_meV_per_magnetic_atom": 0}, {"order": "spins opposed in 1/4 of the Cu–Cu pairs at 5.48 Å, all at 6.11 Å and half at 6.46 Å", "energy_meV_per_magnetic_atom": 0.6}, {"order": "spins opposed in half of the Cu–Cu pairs at 5.48 Å, none at 6.11 Å and none at 6.46 Å", "energy_meV_per_magnetic_atom": 1.3}, {"order": "spins opposed in half of the Cu–Cu pairs at 5.48 Å, all at 6.11 Å and half at 6.46 Å", "energy_meV_per_magnetic_atom": 1.3}, {"order": "spins opposed in all of the Cu–Cu pairs at 5.48 Å, none at 6.11 Å and none at 6.46 Å", "energy_meV_per_magnetic_atom": 2.8}]}, "structure": {"cell": {"a": 11.38, "b": 17.725, "c": 6.112}, "sites": [["K", "16b", 0.0794, 0.2002, 0], ["Cu", "8a", 0, 0, 0.3085], ["C", "16b", 0.0813, 0.1268, 0.5099], ["O", "16b", 0.0607, 0.0888, 0.6793], ["O", "16b", 0.0818, 0.0958, 0.3166], ["O", "16b", 0.0997, 0.1996, 0.5169]], "relaxed_in": "r²SCAN+U (U = 3 eV on Cu)", "starting_structure": "a measured one from the Crystallography Open Database"}, "ground_state": {"method": "r²SCAN+U", "program": "dft", "energy_above_hull_meV_per_atom": 0}, "notes_on_the_results": {"notes": ["By their coarse meshes of k-points, the list's energies can be several meV off.", "This is the lowest state found from eight collinear starts. The list's distances and energies, per Cu, are from rougher runs with fewer k-points, on the structure relaxed from parallel spins. With the full k-points, and relaxed only where that promised a gain, the best other state lies 0.6 meV per Cu higher. The list leaves out further states, from +1.4 up.", "The electrons with a U may settle in several states, and this is the lowest that a search found in this cell."]}}